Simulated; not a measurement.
{"formula": "MgPt7Ge2", "space_group": "I4/mmm", "property": "surface energy and work function", "of": {"face": "(1 0 1)", "terminations": ["half a plane of Pt, with Mg at 0.39 Å beneath it as cut", "half a plane of Pt, with Pt at 0.59 Å and Ge at 0.90 Å beneath it as cut"]}, "method": {"name": "r²SCAN on a slab", "program": "dft", "known_error": "In our r²SCAN tests, work functions were 0.2 eV too low on average and up to 0.7 (37 faces of 16 crystals), and five elements' mean surface energies within 21% of measurement; compounds' are untested."}, "notes": ["The surface stress is rough: in our test on one face of a metal, it went from 0.8 to 1.9 N/m with the mesh and the thickness.", "The cut leaves half of one plane on each side, and a face that ends in a whole plane can have very different values.", "The slab's two sides differ, so its energy and stress are their means, and any pair of numbers is in the order of the terminations.", "The slab is bare and stoichiometric. A learned potential (PET-OMat) chose its cut and starting positions, from which r²SCAN relaxed it, with its middle held. A reconstruction may have been missed, and no other thickness was tried.", "The values leave out spin–orbit coupling."], "values": {"mean_surface_energy_J_per_m2": 1.72, "work_function_eV": [4.56, 5.0], "mean_tensile_surface_stress_averaged_over_directions_N_per_m": 1.2, "outer_atoms_move_out_from_slab_middle_A": [{"Pt": -0.14}, {"Pt": -0.3}]}, "structure": {"cell": {"a": 4.008, "c": 19.96}, "sites": [["Mg", "2a", 0, 0, 0], ["Pt", "2b", 0, 0, 0.5], ["Pt", "4d", 0, 0.5, 0.25], ["Pt", "8g", 0, 0.5, 0.0986], ["Ge", "4e", 0, 0, 0.3271]], "relaxed_in": "r²SCAN", "starting_structure": "a calculated one from the Alexandria database", "slab": {"atoms": 60, "thickness_A": 11.8, "surface_cell": {"a": 8.02, "b": 10.37, "gamma": 101.1}}}, "ground_state": {"method": "r²SCAN", "program": "dft", "energy_above_hull_meV_per_atom": 0, "magnetic_order": "none"}, "notes_on_the_results": {"notes": ["The cut breaks 20.8 Pt–Pt (2.81 to 3.02 Å), 12.3 Mg–Pt (2.81 to 2.83 Å) and 9.8 Pt–Ge (2.49 to 2.53 Å) bonds per nm², for the two new faces together.", "Another cut of this face gives 1.68 J/m², as the mean of its two sides.", "Another cut of this face gives 1.76 J/m²."]}, "run_times": {"this_property": ["The learned potential PET-OMat, first guess at the structure, which DFT may not use (10 atoms): 14 s on 4 vCPUs (AMD EPYC).", "The learned potential PET-OMat, screening and relaxations of candidate slabs, 3 runs (at most 112 atoms): from 70 s (1 face) to 4.5 min (13 faces) on 16 vCPUs (AMD EPYC), summing to 6.9 min.", "r²SCAN relaxation in a fixed cell (50 atoms, 21 k-points, cell with vacuum, 5 steps): 6 s on one H100 GPU.", "r²SCAN relaxation in a fixed cell (40 atoms, 49 k-points, cell with vacuum, 5 steps): 2.2 min on 4 vCPUs (Intel Xeon 6975P-C).", "r²SCAN single point, 3 runs: from 2.6 min (50 atoms, 50 k-points, cell with vacuum) to 7.2 min (20 atoms, 700 k-points) on 4 vCPUs (Intel Xeon), summing to 13 min.", "r²SCAN single point (10 atoms, 1,550 k-points): 94 s on 16 vCPUs (AMD EPYC).", "r²SCAN relaxation in a fixed cell, 3 runs (cell with vacuum): from 51 s (30 atoms, 36 k-points, 5 steps) to 2.0 min (60 atoms, 20 k-points, 5 steps) on 16 vCPUs (AMD EPYC), summing to 4.3 min.", "r²SCAN single point, 6 runs: from 26 s (10 atoms, 1,428 k-points) to 4.6 min (60 atoms, 42 k-points, cell with vacuum) on 16 vCPUs, summing to 8.4 min.", "Together these used 6.7 vCPU-hours and 6 s of an H100.", "These runs were for 5 cuts of its faces together."]}}